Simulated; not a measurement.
{"formula": "Na3Cd2PdO6", "space_group": "C2/m", "property": "orbital make-up of the electronic states", "method": {"name": "r²SCAN, with Löwdin's projections of the states", "program": "our DFT code", "known_error": "In our tests on 61 crystals, our DFT code and VASP agreed within 0.05 eV on a centre and 1 point on a share nine times in ten, but another choice of orbitals often changes a share by 10 to 60% of itself, and typically moves a centre by 0.1 eV, or by 0.3 for an early metal's d and 0.7 for a metal's p."}, "notes": ["Our DFT code projects the states on free atoms' orbitals, made orthogonal by Löwdin's method, and our own script averages over energy, so counts and shares are approximate.", "A shell's centre is the mean energy of the middle 80% of its filled states, over all its element's atoms, and its marks are the means around their 10% and 90% points. Its count includes its share of the bonds, so a formally empty shell has one too.", "What a shell has below the lowest energy that is counted, as in the 2s bands of N, O and F, is left out, so its count can be short.", "In our tests against measurement (in arXiv:1505.05245 and arXiv:2007.11150), r²SCAN put the d states of Zn and Cd 1.6 to 3.2 eV too high.", "Energies are from the Fermi level, and states are counted down to −12 eV, or −17 for Cd 4d. A shell may have gaps between its marks, so its centre is a mean and needn't be a level. Weight in a distant band can pull a mark far out, and the centre too.", "Densities of states are of both spins, and are converged to about 5%, except beside narrow peaks and in dips. Those at the Fermi level are averaged over about 0.1 eV, so beside a steep edge they take in its tail.", "The rest of the states lies in shells that aren't named, such as most elements' outer s, or in no orbital, as between the atoms. Most metals' empty p shells aren't projected on, so their neighbours' counts and shares take in part of that weight.", "The remaining notes are on the crystal's structure and ground state.", "Without a U, r²SCAN can turn an insulating oxide or halide with moments into a metal.", "r²SCAN can give a metal moments that are too large, or that the real one lacks, and can choose the wrong order."], "values": {"filled_shells": {"Cd 4d": {"electrons_per_atom": 9.9, "centre_eV": -6.62, "lower_mark_eV": -6.9, "upper_mark_eV": -4.8}, "Pd 4d": {"electrons_per_atom": 7.8, "centre_eV": -3.69, "lower_mark_eV": -5.4, "upper_mark_eV": -0.6}, "O 2p": {"electrons_per_atom": 5.1, "centre_eV": -2.14, "lower_mark_eV": -5.2, "upper_mark_eV": -0.4}}, "states_at_the_fermi_level_per_eV_per_atom": 0.55, "mean_states_per_eV_per_atom_in_ranges_from_the_fermi_level": {"−1.5 to 0 eV": 0.86, "−0.3 to 0 eV": 0.71, "0 to 0.3 eV": 0.27, "0 to 1.5 eV": 0.055}, "shares_at_the_fermi_level_percent": {"O 2p": 79, "Pd 4d": 12, "Cd 4d": 6, "the rest": 3}, "states_at_the_fermi_level_per_eV_per_atom_of_its_element": {"Cd 4d": 0.21, "Pd 4d": 0.81, "O 2p": 0.87}}, "structure": {"cell": {"a": 5.652, "b": 9.75, "c": 5.649, "beta": 110.07}, "sites": [["Na", "2a", 0, 0, 0], ["Na", "4g", 0, 0.3331, 0], ["Cd", "4h", 0, 0.1677, 0.5], ["Pd", "2d", 0, 0.5, 0.5], ["O", "4i", 0.2759, 0, 0.709], ["O", "8j", 0.2202, 0.3515, 0.718]], "relaxed_in": "r²SCAN", "starting_structure": "a calculated one from the Alexandria database"}, "ground_state": {"method": "r²SCAN", "program": "our DFT code", "energy_above_hull_meV_per_atom": 22, "magnetic_order": "ferromagnetic"}, "notes_on_the_results": {"notes": ["Within 1.5 eV of the Fermi level the density of states, per eV and atom and averaged over about 0.1 eV, is highest (1.17) at −0.35 eV. It stays above half of that from −1.78 to −0.12 eV, which reaches beyond those 1.5 eV. Within 1.5 eV of the Fermi level it is lowest (0.000) at +1.20 eV.", "The remaining notes are on the crystal's structure and ground state.", "The ground state's Fermi level lies about 0.4 eV below a gap of about 1.7 eV, with 1 hole between them for every 12 atoms."]}, "run_times": {"this_property": ["Our DFT code, r²SCAN single point with density of states (12 atoms, 448 k-points, 2,548-point k-mesh for the density of states, spin-polarised): 1.9 min on 16 vCPUs (Intel Xeon)."]}}